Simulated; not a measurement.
{"material": "amorphous ZrO₂ on Ge", "family": "amorphous oxides melted in DFT on cubic channels", "design": {"channel": "Ge", "host": "Zr", "guest": null, "share": 0.2, "nitrogen": 0}, "what": "one periodic stack of amorphous ZrO₂ and Ge(001), with two interfaces", "formula": "Zr41Ge88O98", "method": "A stack is periodic, with two abrupt interfaces on Ge(001), and has no native oxide, interlayer, hydrogen or fixed charge. The insulator has just enough extra anions to take the electrons of the faces' cut bonds. The insulator was first melted and quenched between the faces by the learned potential PET-MAD. It was melted again by Langevin dynamics in r²SCAN (420 eV, Γ point, steps of 3 fs, every mass set to 25 u), for 3.6 ps at 4500 K, and cooled over 8.1 ps. The channel was held as the potential had left it, and its outer three planes were freed below 1100 K. Then r²SCAN relaxed it for up to about eight steps at one k-point, with the channel's inner planes held, and lined up the two sides by the potentials at their atoms. The insulator's edges are medians over 6 cells of the glass alone, which PET-MAD quenched and r²SCAN relaxed. They are from PBE0 with 1/ε∞ of exact exchange, in one snapshot of PET-MAD's zero-point and 300 K vibrations. The channel's edges are HSE06's at r²SCAN's lattice, with the valence edge raised as spin–orbit coupling raises r²SCAN's. The code is our DFT code, but for the channel's lattice and spin–orbit shift and the glass's ε∞, which are VASP's.", "check_against_measurements": {"summary": "This method failed its check, on eight pairs whose measured values were already known, all by internal photoemission in one group. The insulator's conduction edge over the channel's valence edge was 0.46 eV off about its mean miss (root mean square), where 0.35 was asked. The same stacks gave about 0.6 without the DFT melt, and one value for every pair would give 0.22. The edge lay 0.4 eV too low on silicon, on average, with ZrO₂'s 0.9 eV too low, and 0.4 eV too high on Ge and GaAs. Barriers for holes weren't scored. The channel's gap, which the barrier for electrons subtracts, is unchecked, as are the density, the permittivity and the bonds.", "properties": {}}, "caveats": ["The channel's faces keep much of the shape that the potential gave them. In trials, about three quarters of silicon's bonds to the insulator outlasted the DFT melt, and a third of Ge's and GaAs's. A silica-rich glass may melt only in part, as half or more of a silica layer's bonds outlasted it too.", "A stack has a gap if r²SCAN gives it over 0.3 eV at its one k-point. The others are averaged in, and the mean is unsound if they are the majority.", "By our own rule, a cell is partly crystallised if its cations' strongest Bragg peak is over half a perfect crystal's. Glassy ones have 0.15 to 0.4 of it, and some lie between.", "The hybrid's gaps of these glasses can miss those of real films by about 2 eV either way. Silica's is 9.9 eV against a measured 8.9 (Afanas'ev and Stesmans, 2000)."], "this_stack": {"electron_barrier_ev": 2.34, "hole_barrier_ev": 2.49, "r2scan_gap_at_one_k_point_ev": 0.393}, "mean_of_all_stacks": {"electron_barrier_ev": 2.255, "hole_barrier_ev": 2.575, "percent_with_a_gap": 50.0}, "partly_crystallised": false, "strongest_bragg_peak_of_the_cations": 0.288, "mean_atom_of_the_channel_faces": {"bonds_to_insulator_anions": 2.0, "bonds_to_insulator_cations": 0.0, "bonds_along_the_face": 0.0, "share_with_under_four_bonds": 0.062}, "largest_force_left_ev_angstrom": 0.066, "without_the_dft_melt": {"electron_barrier_ev": 1.651, "hole_barrier_ev": 3.179}, "share_of_face_bonds_that_outlasted_the_dft_melt": 0.29, "share_of_insulator_bonds_that_outlasted_it": 0.12, "oxygen_oxygen_bonds": 0, "structure_from_learned_potential": {"lattice_angstrom": [[11.361, 0.0, 0.0], [0.0, 11.361, 0.0], [0.0, 0.0, 31.404]], "sites_fractional": [["Ge", 0.9811, 0.9736, 0.4606], ["Ge", 0.272, 0.2574, 0.4478], ["Ge", 0.9863, 0.4696, 0.4578], ["Ge", 0.2697, 0.77, 0.4431], ["Ge", 0.4828, 0.9682, 0.4529], ["Ge", 0.7713, 0.2583, 0.4663], ["Ge", 0.4734, 0.4668, 0.4509], ["Ge", 0.7758, 0.7607, 0.4499], ["Ge", 0.1235, 0.3683, 0.4083], ["Ge", 0.3858, 0.1184, 0.4063], ["Ge", 0.1211, 0.8831, 0.4064], ["Ge", 0.3764, 0.6162, 0.4051], ["Ge", 0.6301, 0.3613, 0.4126], ["Ge", 0.8744, 0.1219, 0.4149], ["Ge", 0.6276, 0.8673, 0.4075], ["Ge", 0.886, 0.6156, 0.4092], ["Ge", 0.9961, 0.2443, 0.3645], ["Ge", 0.2502, 0.0038, 0.3619], ["Ge", 0.0008, 0.7485, 0.3628], ["Ge", 0.2438, 0.4968, 0.3621], ["Ge", 0.5058, 0.2483, 0.3627], ["Ge", 0.7498, 0.0017, 0.3648], ["Ge", 0.5011, 0.7461, 0.3618], ["Ge", 0.749, 0.4967, 0.3653], ["Ge", 0.125, 0.125, 0.3165], ["Ge", 0.375, 0.375, 0.3165], ["Ge", 0.125, 0.625, 0.3165], ["Ge", 0.375, 0.875, 0.3165], ["Ge", 0.625, 0.125, 0.3165], ["Ge", 0.875, 0.375, 0.3165], ["Ge", 0.625, 0.625, 0.3165], ["Ge", 0.875, 0.875, 0.3165], ["Ge", 0.0, 0.0, 0.2713], ["Ge", 0.25, 0.25, 0.2713], ["Ge", 0.0, 0.5, 0.2713], ["Ge", 0.25, 0.75, 0.2713], ["Ge", 0.5, 0.0, 0.2713], ["Ge", 0.75, 0.25, 0.2713], ["Ge", 0.5, 0.5, 0.2713], ["Ge", 0.75, 0.75, 0.2713], ["Ge", 0.125, 0.375, 0.2261], ["Ge", 0.375, 0.125, 0.2261], ["Ge", 0.125, 0.875, 0.2261], ["Ge", 0.375, 0.625, 0.2261], ["Ge", 0.625, 0.375, 0.2261], ["Ge", 0.875, 0.125, 0.2261], ["Ge", 0.625, 0.875, 0.2261], ["Ge", 0.875, 0.625, 0.2261], ["Ge", 0.0, 0.25, 0.1809], ["Ge", 0.25, 0.0, 0.1809], ["Ge", 0.0, 0.75, 0.1809], ["Ge", 0.25, 0.5, 0.1809], ["Ge", 0.5, 0.25, 0.1809], ["Ge", 0.75, 0.0, 0.1809], ["Ge", 0.5, 0.75, 0.1809], ["Ge", 0.75, 0.5, 0.1809], ["Ge", 0.125, 0.125, 0.1357], ["Ge", 0.375, 0.375, 0.1357], ["Ge", 0.125, 0.625, 0.1357], ["Ge", 0.375, 0.875, 0.1357], ["Ge", 0.625, 0.125, 0.1357], ["Ge", 0.875, 0.375, 0.1357], ["Ge", 0.625, 0.625, 0.1357], ["Ge", 0.875, 0.875, 0.1357], ["Ge", 0.9989, 0.0002, 0.0899], ["Ge", 0.256, 0.2445, 0.093], ["Ge", 0.9998, 0.4994, 0.0904], ["Ge", 0.2529, 0.7507, 0.0893], ["Ge", 0.5073, 0.9979, 0.0887], ["Ge", 0.7475, 0.2533, 0.088], ["Ge", 0.5019, 0.5021, 0.0886], ["Ge", 0.7573, 0.7475, 0.0872], ["Ge", 0.1309, 0.3682, 0.0522], ["Ge", 0.3858, 0.1351, 0.0464], ["Ge", 0.1325, 0.8826, 0.0451], ["Ge", 0.3845, 0.6327, 0.0426], ["Ge", 0.6271, 0.3847, 0.0399], ["Ge", 0.8774, 0.128, 0.0455], ["Ge", 0.6352, 0.8777, 0.0417], ["Ge", 0.8965, 0.6315, 0.0409], ["Ge", 0.0172, 0.2453, 0.0046], ["Ge", 0.2827, 0.9922, 0.0036], ["Ge", 0.0657, 0.73, 0.9941], ["Ge", 0.2519, 0.492, 0.0082], ["Ge", 0.4658, 0.2884, 0.9973], ["Ge", 0.751, 0.0176, 0.9969], ["Ge", 0.5144, 0.7541, 0.9936], ["Ge", 0.7477, 0.525, 0.9954], ["O", 0.0799, 0.1549, 0.8418], ["Zr", 0.127, 0.6446, 0.5362], ["O", 0.3708, 0.4342, 0.8374], ["O", 0.9496, 0.1552, 0.6845], ["O", 0.8511, 0.9048, 0.8357], ["O", 0.8717, 0.8675, 0.4724], ["Zr", 0.8803, 0.5923, 0.7294], ["Zr", 0.5973, 0.4612, 0.6218], ["O", 0.2527, 0.9739, 0.875], ["O", 0.9744, 0.212, 0.9091], ["O", 0.2872, 0.5102, 0.7303], ["O", 0.4164, 0.1148, 0.6527], ["O", 0.4636, 0.7332, 0.7237], ["O", 0.871, 0.376, 0.4754], ["Zr", 0.8995, 0.3745, 0.916], ["O", 0.0062, 0.9889, 0.8962], ["Zr", 0.9474, 0.9017, 0.5809], ["O", 0.0082, 0.5176, 0.9032], ["O", 0.93, 0.3515, 0.9777], ["O", 0.2779, 0.6698, 0.8128], ["O", 0.6428, 0.6383, 0.9786], ["Zr", 0.9559, 0.5636, 0.8414], ["Zr", 0.7415, 0.1785, 0.5825], ["O", 0.5094, 0.2579, 0.8629], ["O", 0.1136, 0.1628, 0.9726], ["O", 0.8229, 0.4982, 0.7847], ["O", 0.5023, 0.1869, 0.7434], ["O", 0.6296, 0.4408, 0.8337], ["O", 0.6642, 0.2951, 0.7726], ["O", 0.8556, 0.0563, 0.6089], ["O", 0.0965, 0.2104, 0.5735], ["O", 0.2756, 0.5233, 0.9039], ["O", 0.4885, 0.2483, 0.9428], ["O", 0.6707, 0.7964, 0.7959], ["Zr", 0.9026, 0.1127, 0.8616], ["O", 0.5031, 0.9514, 0.735], ["Zr", 0.1697, 0.587, 0.7709], ["O", 0.0169, 0.0, 0.5159], ["O", 0.2414, 0.2622, 0.8881], ["O", 0.1316, 0.5705, 0.9819], ["Zr", 0.074, 0.8031, 0.6852], ["O", 0.3432, 0.8965, 0.7958], ["Zr", 0.1732, 0.5212, 0.6725], ["O", 0.8001, 0.8022, 0.5892], ["Zr", 0.3324, 0.8594, 0.7309], ["O", 0.504, 0.5111, 0.9057], ["O", 0.5339, 0.5308, 0.4961], ["O", 0.6931, 0.1218, 0.693], ["Zr", 0.1155, 0.1128, 0.7197], ["O", 0.0523, 0.5322, 0.7219], ["O", 0.7469, 0.0342, 0.8847], ["O", 0.9847, 0.6729, 0.7887], ["O", 0.8606, 0.2918, 0.6065], ["O", 0.3477, 0.3903, 0.9759], ["Zr", 0.6845, 0.1181, 0.7613], ["O", 0.186, 0.7515, 0.7378], ["O", 0.5329, 0.9996, 0.5039], ["Zr", 0.8944, 0.8571, 0.912], ["Zr", 0.3898, 0.6059, 0.8603], ["Zr", 0.4952, 0.344, 0.8019], ["O", 0.3703, 0.8667, 0.4687], ["O", 0.1053, 0.3869, 0.6441], ["Zr", 0.0151, 0.243, 0.6284], ["O", 0.3925, 0.8668, 0.6155], ["O", 0.7423, 0.2092, 0.5188], ["Zr", 0.4617, 0.5561, 0.7087], ["Zr", 0.3877, 0.3624, 0.9024], ["O", 0.2776, 0.0418, 0.7387], ["Zr", 0.6174, 0.6273, 0.538], ["Zr", 0.8511, 0.0072, 0.6798], ["Zr", 0.165, 0.087, 0.5411], ["O", 0.9555, 0.885, 0.647], ["O", 0.0792, 0.9157, 0.8028], ["O", 0.1256, 0.9713, 0.5928], ["Zr", 0.2058, 0.841, 0.8363], ["O", 0.6178, 0.2793, 0.6178], ["Zr", 0.6637, 0.8976, 0.8512], ["O", 0.5758, 0.6242, 0.6547], ["Zr", 0.9332, 0.8627, 0.7785], ["Zr", 0.6635, 0.6018, 0.8018], ["Zr", 0.4109, 0.0684, 0.782], ["Zr", 0.6323, 0.8263, 0.7315], ["Zr", 0.7465, 0.7035, 0.6362], ["O", 0.192, 0.7173, 0.4866], ["O", 0.929, 0.3808, 0.8477], ["O", 0.5139, 0.5108, 0.7702], ["O", 0.7225, 0.6984, 0.4966], ["O", 0.7586, 0.2622, 0.8829], ["O", 0.9729, 0.7291, 0.9465], ["O", 0.0477, 0.5111, 0.5064], ["O", 0.334, 0.0498, 0.5663], ["O", 0.2294, 0.8948, 0.6769], ["O", 0.1177, 0.4671, 0.8141], ["O", 0.5878, 0.0414, 0.8086], ["O", 0.5203, 0.9821, 0.8917], ["O", 0.2666, 0.6422, 0.5741], ["Zr", 0.1444, 0.117, 0.9094], ["O", 0.7142, 0.5628, 0.5885], ["O", 0.4872, 0.5283, 0.5821], ["O", 0.4012, 0.8914, 0.9869], ["O", 0.0179, 0.7569, 0.5582], ["O", 0.8456, 0.9338, 0.9644], ["O", 0.9218, 0.762, 0.721], ["O", 0.2099, 0.1697, 0.4875], ["O", 0.3404, 0.2234, 0.8025], ["O", 0.2783, 0.0334, 0.9484], ["O", 0.3052, 0.7524, 0.887], ["O", 0.5286, 0.764, 0.562], ["Zr", 0.1737, 0.2876, 0.8188], ["O", 0.7608, 0.4903, 0.9383], ["O", 0.7241, 0.7952, 0.9001], ["Zr", 0.5404, 0.2078, 0.6752], ["O", 0.1681, 0.1387, 0.66], ["O", 0.7127, 0.848, 0.6748], ["Zr", 0.4019, 0.6851, 0.6069], ["O", 0.7807, 0.9613, 0.7451], ["O", 0.5534, 0.6807, 0.8515], ["O", 0.0682, 0.7199, 0.8649], ["O", 0.503, 0.7546, 0.9362], ["O", 0.8246, 0.1641, 0.8041], ["O", 0.1038, 0.6657, 0.6497], ["Zr", 0.6131, 0.1486, 0.9042], ["Zr", 0.1478, 0.6421, 0.9162], ["Zr", 0.2773, 0.0134, 0.6295], ["O", 0.6664, 0.1131, 0.9646], ["O", 0.3424, 0.5869, 0.658], ["O", 0.6142, 0.0468, 0.5894], ["O", 0.3665, 0.3658, 0.4714], ["O", 0.7846, 0.6054, 0.8573], ["O", 0.5191, 0.3972, 0.6805], ["Zr", 0.494, 0.9541, 0.5642], ["O", 0.189, 0.775, 0.9579], ["O", 0.0063, 0.966, 0.7247], ["Zr", 0.7739, 0.3417, 0.8206], ["Zr", 0.3777, 0.8968, 0.9193], ["Zr", 0.6434, 0.6243, 0.9099], ["O", 0.8397, 0.5848, 0.668], ["O", 0.6978, 0.6477, 0.7382], ["O", 0.1204, 0.245, 0.76]]}, "structure_after_r2scan_melt": {"lattice_angstrom": [[11.361, 0.0, 0.0], [0.0, 11.361, 0.0], [0.0, 0.0, 31.404]], "sites_fractional": [["Ge", 0.9881, 0.9829, 0.4695], ["Ge", 0.2726, 0.2786, 0.4562], ["Ge", 0.9946, 0.4966, 0.4566], ["Ge", 0.2619, 0.7527, 0.4456], ["Ge", 0.4539, 0.9707, 0.4579], ["Ge", 0.7843, 0.2662, 0.4647], ["Ge", 0.4816, 0.4975, 0.4505], ["Ge", 0.7729, 0.7687, 0.4539], ["Ge", 0.128, 0.3781, 0.4096], ["Ge", 0.3688, 0.1253, 0.4096], ["Ge", 0.1174, 0.8839, 0.4103], ["Ge", 0.3776, 0.6264, 0.3994], ["Ge", 0.6299, 0.3731, 0.4145], ["Ge", 0.8881, 0.1229, 0.4146], ["Ge", 0.6232, 0.8803, 0.4137], ["Ge", 0.8855, 0.6295, 0.4072], ["Ge", 0.0025, 0.2502, 0.3648], ["Ge", 0.2475, 0.9996, 0.3635], ["Ge", 0.0069, 0.7562, 0.3619], ["Ge", 0.2462, 0.4992, 0.3612], ["Ge", 0.5032, 0.2487, 0.3647], ["Ge", 0.7532, 0.0046, 0.3677], ["Ge", 0.5101, 0.7558, 0.3612], ["Ge", 0.7534, 0.4976, 0.3653], ["Ge", 0.125, 0.125, 0.3165], ["Ge", 0.375, 0.375, 0.3165], ["Ge", 0.125, 0.625, 0.3165], ["Ge", 0.375, 0.875, 0.3165], ["Ge", 0.625, 0.125, 0.3165], ["Ge", 0.875, 0.375, 0.3165], ["Ge", 0.625, 0.625, 0.3165], ["Ge", 0.875, 0.875, 0.3165], ["Ge", 0.0, 0.0, 0.2713], ["Ge", 0.25, 0.25, 0.2713], ["Ge", 0.0, 0.5, 0.2713], ["Ge", 0.25, 0.75, 0.2713], ["Ge", 0.5, 0.0, 0.2713], ["Ge", 0.75, 0.25, 0.2713], ["Ge", 0.5, 0.5, 0.2713], ["Ge", 0.75, 0.75, 0.2713], ["Ge", 0.125, 0.375, 0.2261], ["Ge", 0.375, 0.125, 0.2261], ["Ge", 0.125, 0.875, 0.2261], ["Ge", 0.375, 0.625, 0.2261], ["Ge", 0.625, 0.375, 0.2261], ["Ge", 0.875, 0.125, 0.2261], ["Ge", 0.625, 0.875, 0.2261], ["Ge", 0.875, 0.625, 0.2261], ["Ge", 0.0, 0.25, 0.1809], ["Ge", 0.25, 0.0, 0.1809], ["Ge", 0.0, 0.75, 0.1809], ["Ge", 0.25, 0.5, 0.1809], ["Ge", 0.5, 0.25, 0.1809], ["Ge", 0.75, 0.0, 0.1809], ["Ge", 0.5, 0.75, 0.1809], ["Ge", 0.75, 0.5, 0.1809], ["Ge", 0.125, 0.125, 0.1357], ["Ge", 0.375, 0.375, 0.1357], ["Ge", 0.125, 0.625, 0.1357], ["Ge", 0.375, 0.875, 0.1357], ["Ge", 0.625, 0.125, 0.1357], ["Ge", 0.875, 0.375, 0.1357], ["Ge", 0.625, 0.625, 0.1357], ["Ge", 0.875, 0.875, 0.1357], ["Ge", 0.9973, 0.9974, 0.09], ["Ge", 0.2488, 0.2501, 0.091], ["Ge", 0.9965, 0.4966, 0.0901], ["Ge", 0.2465, 0.757, 0.0872], ["Ge", 0.501, 0.0008, 0.087], ["Ge", 0.7439, 0.2542, 0.0879], ["Ge", 0.5014, 0.5064, 0.0879], ["Ge", 0.75, 0.7504, 0.0881], ["Ge", 0.1177, 0.3705, 0.0465], ["Ge", 0.3727, 0.1344, 0.0427], ["Ge", 0.119, 0.8768, 0.0399], ["Ge", 0.3807, 0.6404, 0.0421], ["Ge", 0.6146, 0.3795, 0.0394], ["Ge", 0.8741, 0.1247, 0.0468], ["Ge", 0.6292, 0.8752, 0.041], ["Ge", 0.8782, 0.6205, 0.0419], ["Ge", 0.0097, 0.232, 0.9999], ["Ge", 0.2528, 0.0062, 0.9988], ["Ge", 0.0369, 0.7063, 0.9935], ["Ge", 0.2489, 0.5034, 0.0069], ["Ge", 0.454, 0.2945, 0.9924], ["Ge", 0.7699, 0.995, 0.9985], ["Ge", 0.5122, 0.7455, 0.991], ["Ge", 0.7309, 0.5224, 0.9922], ["O", 0.1502, 0.5927, 0.9721], ["Zr", 0.5285, 0.7298, 0.541], ["O", 0.9711, 0.5097, 0.8903], ["O", 0.7302, 0.6687, 0.496], ["O", 0.6846, 0.7303, 0.6693], ["O", 0.3611, 0.6457, 0.5531], ["Zr", 0.8197, 0.8186, 0.6976], ["Zr", 0.425, 0.4612, 0.5494], ["O", 0.8255, 0.6477, 0.8132], ["O", 0.6135, 0.0303, 0.7153], ["O", 0.7501, 0.4514, 0.8632], ["O", 0.8654, 0.4067, 0.4749], ["O", 0.1024, 0.7181, 0.7811], ["O", 0.7196, 0.4376, 0.546], ["Zr", 0.8251, 0.6158, 0.8763], ["O", 0.6639, 0.0782, 0.9701], ["Zr", 0.7354, 0.9781, 0.5667], ["O", 0.653, 0.4847, 0.7885], ["O", 0.8991, 0.9257, 0.8348], ["O", 0.4543, 0.6618, 0.6635], ["O", 0.5002, 0.79, 0.9358], ["Zr", 0.9312, 0.7901, 0.7958], ["Zr", 0.1551, 0.4807, 0.6586], ["O", 0.2087, 0.2537, 0.8841], ["O", 0.9452, 0.3009, 0.9555], ["O", 0.6463, 0.8665, 0.5324], ["O", 0.9824, 0.7769, 0.6639], ["O", 0.7253, 0.4011, 0.6276], ["O", 0.275, 0.3821, 0.7039], ["O", 0.4342, 0.0274, 0.509], ["O", 0.5966, 0.0921, 0.5708], ["O", 0.2032, 0.5274, 0.8491], ["O", 0.5236, 0.1894, 0.854], ["O", 0.778, 0.7756, 0.8982], ["Zr", 0.8765, 0.3568, 0.9008], ["O", 0.5219, 0.4469, 0.692], ["Zr", 0.0975, 0.764, 0.7152], ["O", 0.505, 0.3063, 0.5433], ["O", 0.275, 0.0112, 0.8646], ["O", 0.7816, 0.4948, 0.9403], ["Zr", 0.1871, 0.6192, 0.5451], ["O", 0.755, 0.8244, 0.7574], ["Zr", 0.8283, 0.5581, 0.53], ["O", 0.0069, 0.8976, 0.744], ["Zr", 0.3796, 0.0044, 0.7067], ["O", 0.5041, 0.2542, 0.9434], ["O", 0.5939, 0.6686, 0.5927], ["O", 0.7039, 0.229, 0.6931], ["Zr", 0.2916, 0.3506, 0.8434], ["O", 0.9924, 0.4905, 0.7824], ["O", 0.7163, 0.9957, 0.8834], ["O", 0.9311, 0.2714, 0.8442], ["O", 0.7459, 0.2062, 0.5144], ["O", 0.3446, 0.4052, 0.9786], ["Zr", 0.6319, 0.1001, 0.6538], ["O", 0.4633, 0.9995, 0.6444], ["O", 0.3876, 0.8277, 0.4709], ["Zr", 0.9375, 0.8906, 0.9041], ["Zr", 0.5227, 0.5881, 0.8087], ["Zr", 0.8221, 0.5331, 0.7584], ["O", 0.4253, 0.9965, 0.7686], ["O", 0.0845, 0.2299, 0.7387], ["Zr", 0.6578, 0.2845, 0.571], ["O", 0.914, 0.6856, 0.734], ["O", 0.5428, 0.2356, 0.6291], ["Zr", 0.6183, 0.5412, 0.6519], ["Zr", 0.5895, 0.8945, 0.7657], ["O", 0.0419, 0.2144, 0.5821], ["Zr", 0.9931, 0.7721, 0.5978], ["Zr", 0.2622, 0.2406, 0.7426], ["Zr", 0.9579, 0.1046, 0.6201], ["O", 0.7595, 0.5147, 0.6983], ["O", 0.2605, 0.7352, 0.8964], ["O", 0.2095, 0.2318, 0.5029], ["Zr", 0.3896, 0.6976, 0.7207], ["O", 0.1831, 0.6003, 0.712], ["Zr", 0.3283, 0.8899, 0.9177], ["O", 0.4818, 0.4612, 0.6105], ["Zr", 0.9904, 0.3075, 0.7849], ["Zr", 0.4181, 0.338, 0.6598], ["Zr", 0.8357, 0.3549, 0.6757], ["Zr", 0.1712, 0.5549, 0.7841], ["Zr", 0.4331, 0.03, 0.5725], ["O", 0.0099, 0.5431, 0.5112], ["O", 0.3358, 0.2068, 0.8031], ["O", 0.5308, 0.7143, 0.7641], ["O", 0.8635, 0.8798, 0.4771], ["O", 0.7199, 0.2381, 0.7996], ["O", 0.7358, 0.2295, 0.8868], ["O", 0.4884, 0.8506, 0.705], ["O", 0.9352, 0.1941, 0.6755], ["O", 0.001, 0.4231, 0.6661], ["O", 0.9624, 0.0787, 0.8912], ["O", 0.7787, 0.1456, 0.6078], ["O", 0.4841, 0.9863, 0.8973], ["O", 0.1979, 0.6546, 0.4807], ["Zr", 0.1383, 0.0971, 0.9083], ["O", 0.066, 0.011, 0.6574], ["O", 0.2498, 0.4385, 0.5463], ["O", 0.2879, 0.0558, 0.9457], ["O", 0.8759, 0.6607, 0.5775], ["O", 0.3291, 0.8678, 0.9834], ["O", 0.858, 0.3543, 0.7438], ["O", 0.252, 0.3562, 0.6242], ["O", 0.1288, 0.602, 0.6114], ["O", 0.1857, 0.3665, 0.7904], ["O", 0.6169, 0.6286, 0.986], ["O", 0.4477, 0.8493, 0.5821], ["Zr", 0.1187, 0.6394, 0.8959], ["O", 0.4623, 0.4262, 0.8383], ["O", 0.5306, 0.8918, 0.8277], ["Zr", 0.4212, 0.0541, 0.8319], ["O", 0.2158, 0.0673, 0.7244], ["O", 0.2662, 0.8274, 0.7095], ["Zr", 0.5375, 0.8148, 0.6403], ["O", 0.5175, 0.5611, 0.5018], ["O", 0.699, 0.0226, 0.7936], ["O", 0.9949, 0.7257, 0.9404], ["O", 0.9958, 0.7319, 0.8614], ["O", 0.1115, 0.9196, 0.9168], ["O", 0.3008, 0.1349, 0.5851], ["Zr", 0.6311, 0.3368, 0.8372], ["Zr", 0.7517, 0.1296, 0.7445], ["Zr", 0.0247, 0.0675, 0.7164], ["O", 0.8739, 0.9284, 0.9649], ["O", 0.5998, 0.6712, 0.8557], ["O", 0.349, 0.593, 0.7753], ["O", 0.3757, 0.3943, 0.4712], ["O", 0.8372, 0.9997, 0.7007], ["O", 0.9079, 0.9388, 0.5861], ["Zr", 0.2001, 0.2658, 0.5668], ["O", 0.1111, 0.1338, 0.9769], ["O", 0.6813, 0.9296, 0.6256], ["Zr", 0.8259, 0.0966, 0.8407], ["Zr", 0.5995, 0.1234, 0.9133], ["Zr", 0.6094, 0.8396, 0.8837], ["O", 0.9152, 0.1274, 0.7749], ["O", 0.1164, 0.7796, 0.5554], ["O", 0.4042, 0.1882, 0.7013]]}, "structure_after_r2scan": {"lattice_angstrom": [[11.361, 0.0, 0.0], [0.0, 11.361, 0.0], [0.0, 0.0, 31.404]], "sites_fractional": [["Ge", 0.9886, 0.9775, 0.4748], ["Ge", 0.2743, 0.271, 0.4568], ["Ge", 0.9913, 0.4866, 0.4583], ["Ge", 0.2635, 0.7486, 0.4484], ["Ge", 0.4553, 0.9634, 0.4601], ["Ge", 0.7796, 0.2617, 0.4673], ["Ge", 0.4827, 0.4906, 0.4521], ["Ge", 0.7769, 0.7642, 0.4546], ["Ge", 0.1291, 0.3729, 0.411], ["Ge", 0.3718, 0.119, 0.4107], ["Ge", 0.1173, 0.8848, 0.4116], ["Ge", 0.3791, 0.623, 0.4016], ["Ge", 0.6336, 0.3676, 0.4139], ["Ge", 0.8875, 0.1175, 0.415], ["Ge", 0.6244, 0.8782, 0.4146], ["Ge", 0.8864, 0.627, 0.4082], ["Ge", 0.9983, 0.248, 0.3655], ["Ge", 0.2457, 0.9995, 0.3637], ["Ge", 0.0075, 0.7531, 0.3632], ["Ge", 0.2466, 0.4975, 0.3622], ["Ge", 0.5031, 0.2469, 0.3659], ["Ge", 0.7509, 0.0051, 0.3669], ["Ge", 0.5076, 0.7551, 0.363], ["Ge", 0.7515, 0.4994, 0.3655], ["Ge", 0.125, 0.125, 0.3165], ["Ge", 0.375, 0.375, 0.3165], ["Ge", 0.125, 0.625, 0.3165], ["Ge", 0.375, 0.875, 0.3165], ["Ge", 0.625, 0.125, 0.3165], ["Ge", 0.875, 0.375, 0.3165], ["Ge", 0.625, 0.625, 0.3165], ["Ge", 0.875, 0.875, 0.3165], ["Ge", 0.0, 0.0, 0.2713], ["Ge", 0.25, 0.25, 0.2713], ["Ge", 0.0, 0.5, 0.2713], ["Ge", 0.25, 0.75, 0.2713], ["Ge", 0.5, 0.0, 0.2713], ["Ge", 0.75, 0.25, 0.2713], ["Ge", 0.5, 0.5, 0.2713], ["Ge", 0.75, 0.75, 0.2713], ["Ge", 0.125, 0.375, 0.2261], ["Ge", 0.375, 0.125, 0.2261], ["Ge", 0.125, 0.875, 0.2261], ["Ge", 0.375, 0.625, 0.2261], ["Ge", 0.625, 0.375, 0.2261], ["Ge", 0.875, 0.125, 0.2261], ["Ge", 0.625, 0.875, 0.2261], ["Ge", 0.875, 0.625, 0.2261], ["Ge", 0.0, 0.25, 0.1809], ["Ge", 0.25, 0.0, 0.1809], ["Ge", 0.0, 0.75, 0.1809], ["Ge", 0.25, 0.5, 0.1809], ["Ge", 0.5, 0.25, 0.1809], ["Ge", 0.75, 0.0, 0.1809], ["Ge", 0.5, 0.75, 0.1809], ["Ge", 0.75, 0.5, 0.1809], ["Ge", 0.125, 0.125, 0.1357], ["Ge", 0.375, 0.375, 0.1357], ["Ge", 0.125, 0.625, 0.1357], ["Ge", 0.375, 0.875, 0.1357], ["Ge", 0.625, 0.125, 0.1357], ["Ge", 0.875, 0.375, 0.1357], ["Ge", 0.625, 0.625, 0.1357], ["Ge", 0.875, 0.875, 0.1357], ["Ge", 0.9982, 0.9976, 0.0891], ["Ge", 0.2479, 0.2493, 0.0903], ["Ge", 0.9965, 0.4983, 0.09], ["Ge", 0.2478, 0.7555, 0.0885], ["Ge", 0.5037, 0.0021, 0.0878], ["Ge", 0.7433, 0.2544, 0.0875], ["Ge", 0.4998, 0.5041, 0.0881], ["Ge", 0.7518, 0.7479, 0.0874], ["Ge", 0.1158, 0.3687, 0.0456], ["Ge", 0.3767, 0.1344, 0.0432], ["Ge", 0.1179, 0.8714, 0.0396], ["Ge", 0.3777, 0.6362, 0.0427], ["Ge", 0.6179, 0.3822, 0.0378], ["Ge", 0.8709, 0.1235, 0.0457], ["Ge", 0.6258, 0.8724, 0.0406], ["Ge", 0.8761, 0.6157, 0.0401], ["Ge", 0.9961, 0.2384, 0.9984], ["Ge", 0.2649, 0.9905, 0.0019], ["Ge", 0.0367, 0.6992, 0.9939], ["Ge", 0.247, 0.4986, 0.0069], ["Ge", 0.4535, 0.2939, 0.9937], ["Ge", 0.7642, 0.9916, 0.9982], ["Ge", 0.5064, 0.7469, 0.9907], ["Ge", 0.7262, 0.5271, 0.9905], ["O", 0.1466, 0.5863, 0.972], ["Zr", 0.5147, 0.7276, 0.5411], ["O", 0.96, 0.5024, 0.8894], ["O", 0.7346, 0.6611, 0.4946], ["O", 0.6767, 0.7269, 0.6701], ["O", 0.3528, 0.6372, 0.5537], ["Zr", 0.8125, 0.8111, 0.6994], ["Zr", 0.4169, 0.4571, 0.5504], ["O", 0.8165, 0.6412, 0.8131], ["O", 0.6022, 0.0195, 0.7146], ["O", 0.7434, 0.4438, 0.8614], ["O", 0.8644, 0.3975, 0.476], ["O", 0.0926, 0.7094, 0.7819], ["O", 0.7185, 0.4314, 0.548], ["Zr", 0.8119, 0.6094, 0.8776], ["O", 0.6606, 0.0737, 0.9694], ["Zr", 0.7225, 0.9769, 0.5638], ["O", 0.6399, 0.4789, 0.788], ["O", 0.8913, 0.919, 0.8352], ["O", 0.4462, 0.6538, 0.6637], ["O", 0.4932, 0.7809, 0.9343], ["Zr", 0.9233, 0.7808, 0.7971], ["Zr", 0.1445, 0.4658, 0.66], ["O", 0.2012, 0.2464, 0.8834], ["O", 0.9139, 0.3077, 0.9583], ["O", 0.6326, 0.864, 0.53], ["O", 0.9718, 0.7701, 0.6631], ["O", 0.7088, 0.3953, 0.6284], ["O", 0.2654, 0.3731, 0.7046], ["O", 0.4303, 0.0283, 0.5092], ["O", 0.5862, 0.0888, 0.5716], ["O", 0.1916, 0.5171, 0.8491], ["O", 0.5116, 0.1819, 0.8549], ["O", 0.7696, 0.7711, 0.8991], ["Zr", 0.8634, 0.3509, 0.8999], ["O", 0.508, 0.442, 0.6923], ["Zr", 0.0864, 0.7522, 0.715], ["O", 0.5006, 0.3049, 0.5436], ["O", 0.2685, 0.0022, 0.8654], ["O", 0.7691, 0.4999, 0.9376], ["Zr", 0.178, 0.6126, 0.5485], ["O", 0.7475, 0.8166, 0.7582], ["Zr", 0.8259, 0.552, 0.5319], ["O", 0.9955, 0.8883, 0.7431], ["Zr", 0.3677, 0.9952, 0.7068], ["O", 0.4982, 0.2473, 0.9438], ["O", 0.585, 0.6688, 0.5934], ["O", 0.6968, 0.2175, 0.6922], ["Zr", 0.2831, 0.3412, 0.8427], ["O", 0.9819, 0.4834, 0.7818], ["O", 0.7045, 0.9938, 0.8819], ["O", 0.9267, 0.2628, 0.8447], ["O", 0.7424, 0.1991, 0.5166], ["O", 0.3428, 0.401, 0.9783], ["Zr", 0.6239, 0.0908, 0.6528], ["O", 0.4566, 0.9914, 0.6443], ["O", 0.3896, 0.8209, 0.4744], ["Zr", 0.9317, 0.8846, 0.9052], ["Zr", 0.5106, 0.5796, 0.81], ["Zr", 0.8086, 0.5269, 0.759], ["O", 0.4167, 0.9929, 0.7684], ["O", 0.0729, 0.2227, 0.7377], ["Zr", 0.65, 0.2812, 0.5741], ["O", 0.9041, 0.6754, 0.7343], ["O", 0.5307, 0.2267, 0.6298], ["Zr", 0.6047, 0.5366, 0.6524], ["Zr", 0.5794, 0.887, 0.7658], ["O", 0.0316, 0.217, 0.5817], ["Zr", 0.975, 0.7879, 0.5982], ["Zr", 0.2509, 0.2296, 0.7426], ["Zr", 0.9469, 0.1055, 0.6185], ["O", 0.7445, 0.5101, 0.6986], ["O", 0.2499, 0.7266, 0.897], ["O", 0.2074, 0.2223, 0.503], ["Zr", 0.3791, 0.6866, 0.7208], ["O", 0.1701, 0.5896, 0.7122], ["Zr", 0.3165, 0.8807, 0.9171], ["O", 0.4729, 0.4522, 0.611], ["Zr", 0.9786, 0.3013, 0.7843], ["Zr", 0.4076, 0.3301, 0.6606], ["Zr", 0.8217, 0.3504, 0.6766], ["Zr", 0.1601, 0.545, 0.7844], ["Zr", 0.4225, 0.0253, 0.5731], ["O", 0.0063, 0.5376, 0.5126], ["O", 0.3263, 0.2004, 0.8024], ["O", 0.5188, 0.7063, 0.7641], ["O", 0.8673, 0.8719, 0.4803], ["O", 0.7074, 0.2304, 0.7983], ["O", 0.7231, 0.2273, 0.886], ["O", 0.475, 0.8413, 0.7055], ["O", 0.9285, 0.1917, 0.6739], ["O", 0.9823, 0.4235, 0.6648], ["O", 0.9533, 0.0683, 0.8909], ["O", 0.7676, 0.143, 0.6082], ["O", 0.4757, 0.9798, 0.8985], ["O", 0.1932, 0.656, 0.4835], ["Zr", 0.129, 0.0936, 0.9097], ["O", 0.0485, 0.0026, 0.6542], ["O", 0.2423, 0.4318, 0.5465], ["O", 0.2751, 0.0433, 0.9483], ["O", 0.8698, 0.6647, 0.5776], ["O", 0.337, 0.8569, 0.9839], ["O", 0.8441, 0.3478, 0.744], ["O", 0.2466, 0.3435, 0.6245], ["O", 0.1347, 0.577, 0.6117], ["O", 0.1714, 0.3567, 0.7904], ["O", 0.6219, 0.6395, 0.9836], ["O", 0.4368, 0.8466, 0.5819], ["Zr", 0.1068, 0.6292, 0.8956], ["O", 0.4531, 0.419, 0.8387], ["O", 0.5172, 0.8832, 0.8281], ["Zr", 0.4119, 0.0451, 0.8331], ["O", 0.2041, 0.0555, 0.7229], ["O", 0.2541, 0.8163, 0.7107], ["Zr", 0.5303, 0.809, 0.6408], ["O", 0.5105, 0.5589, 0.5026], ["O", 0.6873, 0.0148, 0.7938], ["O", 0.9898, 0.7191, 0.941], ["O", 0.9848, 0.7238, 0.862], ["O", 0.1078, 0.9132, 0.9165], ["O", 0.2848, 0.1209, 0.5848], ["Zr", 0.6216, 0.3287, 0.837], ["Zr", 0.7389, 0.1209, 0.7448], ["Zr", 0.0124, 0.0596, 0.7139], ["O", 0.8646, 0.9237, 0.9638], ["O", 0.5937, 0.6655, 0.8563], ["O", 0.3383, 0.5797, 0.7759], ["O", 0.3746, 0.3884, 0.472], ["O", 0.8288, 0.994, 0.6998], ["O", 0.8974, 0.9463, 0.582], ["Zr", 0.1934, 0.2591, 0.567], ["O", 0.0902, 0.1465, 0.97], ["O", 0.6735, 0.9217, 0.6224], ["Zr", 0.8178, 0.0882, 0.8409], ["Zr", 0.5911, 0.1192, 0.9138], ["Zr", 0.6027, 0.833, 0.8837], ["O", 0.9033, 0.1187, 0.7747], ["O", 0.1101, 0.7742, 0.5624], ["O", 0.3898, 0.1775, 0.7017]]}, "definitions": "The barrier for holes is the channel's valence edge less the insulator's, and that for electrons is the insulator's conduction edge less the channel's. By our own rule, the glass's valence edge passes over one filled level for every 20 anions, which in oxides usually puts it 0.2 to 0.7 eV under the highest, and with nitrogen can put it further. Its conduction edge passes over up to as many empty levels that are spread over fewer than ten atoms.", "run_times": ["r²SCAN and HSE06 on the channel's crystal in our DFT code (8 atoms): 44 s on 16 vCPUs (Intel Xeon).", "melt, quench and vibrations of the glass with PET-MAD, 6 runs (99 atoms): 888 to 1,535 s each on 4 vCPUs (AMD EPYC, Intel Xeon).", "r²SCAN relaxation of the glass in our DFT code, 6 runs (99 atoms): 70 to 394 s each on 16 vCPUs (AMD EPYC, Intel Xeon).", "levels of the glass in our DFT code, once with HSE06 and twice with dielectric-dependent PBE0, 6 runs (99 atoms): 195 to 486 s each on 16 vCPUs (AMD EPYC, Intel Xeon).", "melt and quench of the insulator on the channel with PET-MAD, 4 runs (227 atoms): 944 to 1,357 s each on 16 vCPUs (AMD EPYC).", "r²SCAN dynamics of the stack in our DFT code, 156 runs (227 atoms): 707 to 5,209 s each on 16 vCPUs (AMD EPYC, Intel Xeon).", "r²SCAN relaxation of the stack in our DFT code, 8 runs (227 atoms): 217 to 383 s each on 16 vCPUs (AMD EPYC, Intel Xeon)."]}